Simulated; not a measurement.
{"formula": "Sn3Sb4", "space_group": "R-3m", "property": "optical response and colour of a metal", "method": {"name": "r²SCAN+rVV10", "program": "dft", "known_error": "In our tests on 21 metals, its reflectance near 633 nm missed the measured one by 4 percentage points in the median, but by 19 to 28 in copper, TiN and AuAl₂, and in an earlier test by 38 in VN."}, "notes": ["The spectrum is that of independent particles, without local fields or spin–orbit coupling. The free electrons' damping isn't calculated, but taken as 0.1 eV. The transitions between bands are smeared by 0.1 eV, and their lifetimes, which would smooth peaks and dips, are left out.", "A reflectance is a flat surface's at normal incidence, and the colour is that of its mirror reflection in daylight. They and ε are means over polarisations. The film is free-standing and has that mean ε, and the sunlight is AM1.5G. The sphere is far smaller than the wavelength, and a value for a range is a mean over photon energy.", "The lowest plasmon is taken as the first energy at which ε₁ rises through zero with an ε₂ under 2, or under 5 if that zero is sharp. The strongest peak of energy loss can lie far higher. Over 8 eV ε₁ often grazes zero, so the plasmon can be many eV wide, and another zero could have counted. Its energy hasn't been tested against measurement."], "values": {"unscreened_plasma_energy_of_free_electrons_eV": 4.19, "least_unscreened_plasma_energy_over_polarisations_eV": 4.08, "polarisation_of_plasmon_and_onset": "none, as they are those of the mean ε", "lowest_plasmon_eV": 14.81, "interband_onset_eV": null, "reflectance_percent": {"450 nm": 86, "550 nm": 85, "633 nm": 85, "650 nm": 85}, "permittivity_at_633_nm": {"ε1": -38, "ε2": 24}, "interband_ε2": {"0.5 eV": 140, "0.75 eV": 181, "1 eV": 170, "1.25 eV": 78, "1.5 eV": 46, "2 eV": 22, "3 eV": 5.5, "5 eV": 3.3}, "plasmonic_quality_−ε1/ε2_at_633_nm": 1.6, "colour_CIELAB": {"L*": 94, "a*": 0, "b*": 0, "C*": 0}, "sunlight_absorbed_by_an_opaque_piece_percent": 15, "daylight_through_a_10_nm_film_percent": 13, "width_of_hyperbolic_range_eV": 0.0, "absorption_of_a_small_sphere_in_water_um2_per_um3": {"400 to 700 nm": 5.3, "700 to 1350 nm": 1.2}, "mean_interband_ε2_from_800_to_2500_nm": 125}, "structure": {"cell": {"a": 4.355, "c": 74.679}, "sites": [["Sn", "6c", 0, 0, 0.1048], ["Sn", "6c", 0, 0, 0.32], ["Sn", "6c", 0, 0, 0.3925], ["Sb", "6c", 0, 0, 0.0347], ["Sb", "6c", 0, 0, 0.1805], ["Sb", "6c", 0, 0, 0.2499], ["Sb", "6c", 0, 0, 0.4651]], "relaxed_in": "r²SCAN+rVV10", "starting_structure": "a calculated one, made by putting other elements into a structure from the Materials Project or the Crystallography Open Database and relaxing it with the learned potential PET-OMat"}, "ground_state": {"method": "r²SCAN+rVV10", "program": "dft", "energy_above_hull_meV_per_atom": 19, "magnetic_order": "none"}, "notes_on_the_results": {"notes": ["The free electrons' plasma energy is 4.19 eV (4.2 across c and 4.1 along c). The mean ε₁ first rises through zero at 0.39 eV, but with an ε₂ of 165 that is too damped to count as a plasmon. The lowest zero that is sharp, or has little loss, is the plasmon at 14.81 eV. By axis, the lowest plasmons are: none under 8 eV (a zero at 0.40 eV is too damped) across c and 4.96 eV (a zero at 0.37 eV is too damped) along c.", "Up to 8 eV, the mean ε₂ of the transitions between bands has local peaks of 186 at 0.8 eV and 6.1 at 5.6 eV. It is already over 1 at 0.3 eV, the lowest energy that is looked at, so no onset is given. A clear window, in which it stays under 1 just above the plasmon, is looked for only where the plasmon lies under 5 eV.", "Between 0.5 and 5 eV, a small sphere of it in water absorbs with its most prominent peak at 4.56 eV, where its cross-section for each volume is 253 μm² per μm³ and ε is −3.6 + 1.9i for the polarisation that absorbs most. The sphere's plasmon needs ε₁ near −3.5 and a small ε₂.", "From 0.79 eV to 0.96 eV, ε₁ is negative for one polarisation and positive for another, and that is the widest of several such stretches. But to count as hyperbolic it has to be larger in size than ε₂ in both, and no such range is 0.05 eV wide. Within that stretch it comes nearest at 0.89 eV, where ε is −39 + 189i across c and 39 + 181i along c."]}, "run_times": {"this_property": ["r²SCAN+rVV10 single point with independent-particle optics (14 atoms, 196 k-points, 216 bands, k·p interpolation between the k-points): 50 s on 16 vCPUs (AMD EPYC)."]}}